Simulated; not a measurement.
{"formula": "BaAu4Al", "space_group": "C2/m", "property": "Mössbauer parameters", "of": {"nucleus": "197Au"}, "method": {"name": "r²SCAN", "program": "dft", "known_error": "Those of linear gold(I) were 11 to 38% too small, and those of square-planar gold(III) up to 1.9 mm/s off, most of all where the measured one is near zero."}, "notes": ["Spin–orbit coupling is left out, which can move the gradients at and beside Au. In our tests it moved some heavy elements' by next to nothing, and Bi's in Bi₂Se₃ by over half.", "Where the asymmetry is near 1, the signs and Vzz's axis say little.", "The line was fitted to shifts from −1.47 to +2.45 mm/s, so one outside that range may be further off."], "values": {"sites": {"Au1": {"isomer_shift_mm_per_s": null, "quadrupole_splitting_mm_per_s": -2.87, "Vzz_1e21_V_per_m2": -23.9, "asymmetry": 0.91, "Vzz_axis": "towards a neighbouring Au"}, "Au2": {"isomer_shift_mm_per_s": null, "quadrupole_splitting_mm_per_s": -3.66, "Vzz_1e21_V_per_m2": -33.8, "asymmetry": 0.36, "Vzz_axis": "along a (towards a neighbouring Al)"}, "Au3": {"isomer_shift_mm_per_s": null, "quadrupole_splitting_mm_per_s": 2.21, "Vzz_1e21_V_per_m2": 18.2, "asymmetry": 0.97}}}, "structure": {"cell": {"a": 13.295, "b": 6.357, "c": 6.522, "beta": 89.41}, "sites": [["Ba", "4i", 0.2066, 0, 0.8322], ["Au", "4g", 0, 0.2467, 0], ["Au", "4i", 0.2735, 0, 0.337], ["Au", "8j", 0.0947, 0.2214, 0.385], ["Al", "4i", 0.4591, 0, 0.3021]], "relaxed_in": "r²SCAN", "starting_structure": "a calculated one from the Alexandria database"}, "ground_state": {"method": "r²SCAN", "program": "dft", "energy_above_hull_meV_per_atom": 85, "magnetic_order": "none"}, "notes_on_the_results": {"notes": ["The parameters are for atoms at rest. Velocities are for the γ ray of 77.3 keV. The splitting has the sign of eQVzz, for the ground level's tabulated quadrupole moment Q of +547 mb (Stone, IAEA, INDC(NDS)-0833, 2021). A site's number counts its element's sites in the structure's order.", "At Au1 the isomer shift comes out as +4.92 mm/s.", "At Au2 the isomer shift comes out as +5.07 mm/s.", "At Au3 the isomer shift comes out as +3.18 mm/s.", "At Au3 the asymmetry is so near 1 that the quadrupole splitting and Vzz have no sign.", "By Löwdin's projections in the DFT code, Au1's d orbitals hold 9.71 electrons, and dxy + dx²−y² − (dxz + dyz)/2 − dz² is +0.03, with z along the axis of Vzz; Au2's d orbitals hold 9.68 electrons, and dxy + dx²−y² − (dxz + dyz)/2 − dz² is +0.07, with z along the axis of Vzz; Au3's d orbitals hold 9.70 electrons, and dxy + dx²−y² − (dxz + dyz)/2 − dz² is +0.07, with z along the axis of Vzz. These counts move charge from anions to cations, so they compare only between sites with like neighbours, and to about 0.03 electron. A positive imbalance makes Vzz more positive, but uneven p orbitals, which aren't counted, often outweigh it.", "The isomer shift is against a source in Pt, from the density at the nucleus by a straight line that is fitted to the measured shifts of 12 sites. It misses those by nearly a fifth of their range, so the shift isn't given as a value."]}, "run_times": {"this_property": ["r²SCAN single point with electric field gradients (12 atoms, 720 k-points): 76 s on 16 vCPUs (Intel Xeon).", "r²SCAN single point with electric field gradients on a coarser k-mesh as a check (12 atoms, 320 k-points): 1.9 min on 4 vCPUs (Intel Xeon).", "r²SCAN single point (12 atoms, 320 k-points): 31 s on 16 vCPUs (Intel Xeon).", "Together these used 36 vCPU-minutes."]}}